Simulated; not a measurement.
{"formula": "NaC10NF14", "space_group": "P-1", "property": "orbital make-up of the electronic states", "method": {"name": "r²SCAN+rVV10, with Löwdin's projections of the states", "program": "our DFT code", "known_error": "In our tests on 61 crystals, our DFT code and VASP agreed within 0.05 eV on a centre and 1 point on a share nine times in ten, but another choice of orbitals often changes a share by 10 to 60% of itself, and typically moves a centre by 0.1 eV, or by 0.3 for an early metal's d and 0.7 for a metal's p."}, "notes": ["Our DFT code projects the states on free atoms' orbitals, made orthogonal by Löwdin's method, and our own script averages over energy, so counts and shares are approximate.", "A shell's centre is the mean energy of the middle 80% of its filled states, over all its element's atoms, and its marks are the means around their 10% and 90% points. Its count includes its share of the bonds, so a formally empty shell has one too.", "Energies are from the valence-band top, and states are counted down to −12 eV. A shell may have gaps between its marks, so its centre is a mean and needn't be a level. Weight in a distant band can pull a mark far out, and the centre too.", "The shares of the highest filled and the lowest empty state are means over any states that are degenerate with them. Those within 0.3 eV can differ, since a flatter band nearby can outweigh that state.", "The remaining notes are on the crystal's structure and ground state.", "The gap of a halide in r²SCAN+rVV10 is typically 25 to 35% too narrow, by our tests."], "caution": "Some of these results are doubtful; see the notes after them.", "structure": {"cell": {"a": 6.859, "b": 9.65, "c": 10.324, "alpha": 63.64, "beta": 75.2, "gamma": 74.42}, "sites": [["Na", "2i", 0.1825, 0.0966, 0.4971], ["C", "2i", 0.0633, 0.7782, 0.7739], ["C", "2i", 0.1313, 0.5584, 0.6896], ["C", "2i", 0.189, 0.7696, 0.3158], ["C", "2i", 0.2051, 0.7109, 0.663], ["C", "2i", 0.2757, 0.7655, 0.1807], ["C", "2i", 0.285, 0.8106, 0.3954], ["C", "2i", 0.4284, 0.6593, 0.7018], ["C", "2i", 0.4318, 0.1493, 0.8127], ["C", "2i", 0.4679, 0.805, 0.116], ["C", "2i", 0.4765, 0.852, 0.3228], ["N", "2i", 0.1842, 0.8332, 0.5222], ["F", "2i", -0.0011, 0.7349, 0.3719], ["F", "2i", 0.055, 0.6756, 0.9117], ["F", "2i", 0.0677, 0.4073, 0.3261], ["F", "2i", 0.1252, 0.9051, 0.7626], ["F", "2i", 0.1311, 0.1712, 0.2552], ["F", "2i", 0.1482, 0.4433, 0.8223], ["F", "2i", 0.1772, 0.7234, 0.1123], ["F", "2i", 0.2377, 0.5005, 0.5911], ["F", "2i", 0.2499, 0.106, 0.875], ["F", "2i", 0.4233, 0.0971, 0.6142], ["F", "2i", 0.4446, 0.5572, 0.8395], ["F", "2i", 0.4462, 0.2004, 0.0132], ["F", "2i", 0.4455, 0.4053, 0.3871], ["F", "2i", 0.503, 0.7857, 0.6802]], "relaxed_in": "r²SCAN+rVV10", "starting_structure": "a measured one from the Crystallography Open Database"}, "values": {"filled_shells": {"C 2p": {"electrons_per_atom": 2.0, "centre_eV": -6.92, "lower_mark_eV": -10.8, "upper_mark_eV": -0.9}, "N 2p": {"electrons_per_atom": 4.0, "centre_eV": -2.38, "lower_mark_eV": -8.2, "upper_mark_eV": 0.0}, "F 2p": {"electrons_per_atom": 5.1, "centre_eV": -6.59, "lower_mark_eV": -10.0, "upper_mark_eV": -4.5}}, "shares_within_0.3_eV_of_the_valence_band_top_percent": {"N 2p": 58, "C 2p": 26, "F 2p": 8, "the rest": 9}, "shares_within_0.3_eV_of_the_conduction_band_bottom_percent": {"C 2p": 36, "F 2p": 16, "the rest": 47}, "shares_of_the_highest_filled_state_percent": {"N 2p": 76, "C 2p": 11, "F 2p": 5, "the rest": 8}, "shares_of_the_lowest_empty_state_percent": {"C 2p": 29, "F 2p": 14, "N 2p": 1, "the rest": 56}}, "ground_state": {"method": "r²SCAN+rVV10", "program": "our DFT code", "energy_above_hull_meV_per_atom": 273, "magnetic_order": "none"}, "notes_on_the_results": {"notes": ["What a shell has below the lowest energy that is counted, as in the 2s bands of N, O and F, is left out, so its count can be short. That limit may run through a band here, so the marks and centres of C 2p and F 2p may depend on it.", "The rest of the states lies in shells that aren't named, such as most elements' outer s, or in no orbital, as between the atoms. At the conduction-band bottom it is so large that the named shells are a poor description. Most metals' empty p shells aren't projected on, so their neighbours' counts and shares take in part of that weight."]}, "run_times": {"this_property": ["Our DFT code, r²SCAN+rVV10 single point with density of states (52 atoms, 36 k-points, 378-point k-mesh for the density of states): 2.8 min on 16 vCPUs (AMD EPYC)."]}}